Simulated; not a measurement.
{"formula": "Na2LiVO4", "space_group": "Pmn2_1", "property": "refractive index and optical absorption", "method": {"name": "r²SCAN by independent particles, moved to HSE06's gap, without excitons, local fields, phonons or spin–orbit coupling", "program": "dft", "known_error": "In our tests on 54 crystals with direct gaps over 1.2 eV, it missed the refractive index measured below the gap by 3% on average, while Abbe numbers were about a quarter too high, and absorption near the edge was often only half the measured."}, "notes": ["The onsets share the error of HSE06's gap. In our tests on 35 oxides of early transition metals to which it gave over 4 eV, HSE06's gap was always wider than the measured one, mostly an edge of absorption, by 1.0 eV on average.", "Coordinates of k are in the reciprocal axes of the conventional cell.", "The remaining notes are on the crystal's structure and ground state.", "In a chromate or an alkali metal's vanadate, the gap in r²SCAN can be too wide, as four were by 15 to 23% in our tests."], "caution": "The crystal's structure or ground state is in some doubt; see the notes after the results.", "values": {"refractive_index_at_long_wavelengths": 1.74, "electronic_permittivity": 3.04, "refractive_index_at_589_nm": 1.78, "refractive_index_at_589_nm_by_polarisation": {"along a": 1.78, "along b": 1.77, "along c": 1.78}, "birefringence_at_long_wavelengths": 0.007, "birefringence_at_589_nm": 0.009, "abbe_number": 30, "onset_of_direct_absorption_at_1_per_μm_eV": 5.73, "onset_above_band_gap_eV": 0.07, "onset_of_direct_absorption_at_10_per_μm_eV": 5.78, "direct_absorption_at_589_nm_per_μm": 0, "efficiency_of_an_ideal_solar_cell_0.5_μm_thick_by_direct_absorption_percent": 0.0}, "structure": {"cell": {"a": 6.536, "b": 6.069, "c": 5.307}, "sites": [["Na", "4b", 0.2459, 0.1758, 0], ["Li", "2a", 0, 0.3501, 0.489], ["V", "2a", 0, 0.6611, 0.9856], ["O", "2a", 0, 0.4094, 0.1291], ["O", "2a", 0, 0.6255, 0.6675], ["O", "4b", 0.2191, 0.8052, 0.0646]], "relaxed_in": "r²SCAN", "starting_structure": "a calculated one from the Alexandria database"}, "ground_state": {"method": "r²SCAN", "program": "dft", "energy_above_hull_meV_per_atom": 21, "magnetic_order": "none"}, "notes_on_the_results": {"notes": ["Every transition is moved up by 1.29 eV, which makes the least direct gap 5.73 eV, as in HSE06. The band gap in HSE06 is 5.66 eV, and without phonons nothing is absorbed between the two.", "The transition across r²SCAN's least direct gap, at a point near k = (0, 0, 0.34), is weak: its Kane energy 2|p|²/m is 0.14 eV, as a mean over polarisations (0.42 along a, 0.00 along b and 0.00 along c). The first transition at that point whose mean Kane energy is 1 eV or more lies 0.34 eV higher. But absorption is strong just above that gap, so the transition across the least direct gap doesn't describe the edge.", "The polarisations' onsets lie close together: their spread, from where one reaches 1 per μm to where all do, is 0.02 eV.", "Up to 13 eV, the mean ε₂, smoothed by 0.1 eV, has peaks of 6.4 at 6.1 eV, 3.7 at 7.6 eV, 5.3 at 8.7 eV and 5.7 at 9.1 eV.", "The remaining notes are on the crystal's structure and ground state.", "Another structure of this formula, one from our own calculations in space group Pc, lies 21 meV per atom below the crystal."]}, "run_times": {"this_property": ["HSE06 single point with band energies (16 atoms, 36 k-points, bands at 9 k-points): 35 s on 16 vCPUs (Intel Xeon).", "r²SCAN single point with independent-particle optics (16 atoms, 96 k-points, 48-point k-mesh for the optics, 115 bands, k·p interpolation between the k-points): 68 s on 4 vCPUs (Intel Xeon).", "r²SCAN single point with independent-particle optics (16 atoms, 96 k-points, 1 k-point for the optics, 38 empty bands): 57 s on 4 vCPUs (Intel Xeon).", "Together these used 18 vCPU-minutes."]}}